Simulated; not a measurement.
{"title": "A matched pair for the selective deposition of Ru: Ru(EtCp)₂, with no inhibitor, on Ru(0001) and on GaN", "precursor": "Ru(EtCp)₂ [bis(ethylcyclopentadienyl)ruthenium]", "co-reactant": "H₂ [hydrogen]", "series": ["Selective deposition: each precursor, with no inhibitor, on two surfaces. The first is bare Ru(0001), and the second is GaN(0001), with OH on three in four of the top Ga atoms and H₂O on the rest", "Selective deposition: Ru(EtCp)₂ [bis(ethylcyclopentadienyl)ruthenium], with no inhibitor, on two surfaces. The first is bare Ru(0001), and the second is each member in turn"], "method": "Plane-wave PAW DFT, on periodic slabs. Learned potentials quenched any glass and proposed the poses and paths, and r²SCAN+rVV10 refined the lowest, so it gives the structures, bond lengths and charges. The other functionals' energies are single points on those structures, with hybrids only where the slab has a gap. A lower pose or path may exist, and only a few sorts of first reaction were searched.", "known_errors": "Such calculations failed our test of whether they predict a measured selectivity. A kinetic rule, which we fixed beforehand, turned their energies into a call of growth on one surface, on the other, or with no selectivity. It was right for 22 of 50 published cases (44%), where always saying “no selectivity” is right for 25. Of the 25 selective cases it got 6 and had 3 backwards, and it called 9 of the other 25 selective. Where all the functionals agreed it was right for 19 of 38. On 24 further cases it got 11, as does that same guess. This tests the slabs, the energies and that rule together, and says nothing of any one energy's accuracy. The simpler comparisons of rates that are given here weren't tested themselves, and neither they nor the methods' agreement should be read as a forecast of whether or where a film grows. Each surface is one small, ideal patch, which is taken to stay as it is. A rate is that of the most reactive site that was found, however scarce, so a face with few such sites can seem as reactive as one with many. Steps, grain boundaries, dirt, later reactions, the precursor's decomposition in the gas and the growth of nuclei are left out, so a ratio of first steps' rates isn't a film's selectivity. This method's transition states missed our check against measurements: r²SCAN+rVV10 put 18 of 19, mostly of small molecules on silicon and metals, lower against the gas than experiments do, and was off by 0.38 eV on average (76% of their mean size, or 3.7 decades in a rate at 250 °C), and rev-vdW-DF2 by 0.30 eV (59%). A second check judged r²SCAN+rVV10's mean errors by pass marks that we fixed beforehand. Its measurements are mostly of small molecules, and its desorptions mostly of weakly bound ones, near 200 K. The 55 free-energy barriers to desorption from metals were 22% off, mostly too high, which passes, but is no better than guessing one value for all (rev-vdW-DF2 was 30% off, mostly too low, and misses). Without Au and Ag r²SCAN+rVV10's error is 32%, which would miss. The 31 on bare oxides and graphite were 18% off, which passes (rev-vdW-DF2 was 29% off, and misses). The 20 prefactors of desorption were 1.5 decades off, mostly too high, which only just passes, but is no better than guessing one value for all. The 16 free-energy barriers to a first reaction on metals were 26% off, mostly too low, which misses (rev-vdW-DF2 was 26% off, mostly too low, and misses). The 14 free-energy barriers to a layer's decomposition on metals were 51% off, mostly too high, which misses, and is no better than guessing one value for all (rev-vdW-DF2 was 50% off, and misses). The worst was four times too high, in a perfect layer that left its fragments no free site, and 3 more layers gave no value. The 10 chances that a precursor reacts at a collision were 4.2 decades off, too high in 8, which misses, and is no better than guessing one value for all (rev-vdW-DF2 was 4.0 decades off, too high in 8, and misses). About half of those references are our estimates from the dose that saturates a face, whereas the calculation is for its best site. The 12 chances that H₂ or CH₄ reacts at a collision with a metal were 1.6 decades off, too high in 12, which passes (rev-vdW-DF2 was 1.0 decades off, too high in 10, and passes). The 43 full layers' densities were 27% off, which misses. On metals the outcome was right for 42 of 43 molecules that react on heating, and 18 of 27 that leave whole, which misses. Another 5 of its slowest cases hadn't ended. No rate was checked for a precursor of Mo, Ru or Hf, on a native oxide, or for any precursor on a layer. The GaN slab isn't in its lowest form. The values here count from the slab as it was prepared, unless they say otherwise.", "definitions": "Energies are electronic ones, in eV, with no zero-point term. A binding energy, a top and a reaction energy count from the surface and the molecule apart, and are negative where they lie lower. A reaction's top is its highest saddle, or what stands in for one, and its products may lie higher still. Its barrier is that top above the whole molecule's bound state, as it's given. No barrier was searched between that state and the gas or a path's start, so the desorption barrier is taken as the binding's size. A reaction's values are those of the site where its path was followed, and its product may lie lower at another. A table of the fastest reaction's rates takes each method's own fastest at each temperature. A star marks what is bound to the surface, and ·H a molecule or ligand that has taken up a hydrogen.", "rates": {"about": "Rates are by transition-state theory, from each named method's energies on r²SCAN+rVV10's structures, with a value for each temperature. The spread is the range of the methods' logarithms. rev-vdW-DF2 and optB88-vdW are close kin, so their agreement shows little. Gases are ideal, with their translation, rigid rotation, symmetry number and spin. Calculated vibrations are r²SCAN+rVV10's harmonic ones, of the whole molecule and of the surface's light atoms that it engages. A small imaginary one counts as real, and any under 50 cm⁻¹ is raised to that. Estimated vibrations come from a rule of ours, which turns a gas's rigid motions into soft vibrations and is fitted to calculated ones, so their prefactors are only typical ones. On 919 calculated states, most of them outside that fit, it misses the free energy's thermal part by 12% on average (about 13-fold in a rate at 280 °C), and by far more with bulky ligands, so it's shifted to match a like calculated state where there is one. Every site is taken to cover 0.2 nm², to match the calculated one, to ignore its neighbours and to trap each molecule that strikes it while it's empty. Desorption follows from that by detailed balance. “At once” marks a constant over kT/h, about 10¹³ s⁻¹, where this theory fails and no spread is given. A reaction's rate is how fast an unreacted site is converted for good, if that were its only reaction. A product can fall back until its by-product leaves, or until a further step uses it up, which is assumed to take a second. Only the time that a site spends unreacted is counted, so a rate can exceed that step's. An H atom that splits off an arriving molecule on a metal is assumed not to return. The rate includes the wait for a molecule, so it can't exceed the collisions, and methods that all reach that limit may still differ on the barrier. Tunnelling, other conformers and a weakly bound molecule's free gliding are left out, so the spread isn't the whole error. These are single steps on an ideal face, and not rates of growth.", "celsius": [150, 250, 350], "pressures_Pa": {"precursor": 10, "co-reactant": 100}}, "surfaces": {"Ru(0001)": {"is": "bare Ru(0001)", "work_function_eV": {"r²SCAN+rVV10": 5.15}}, "GaN": {"is": "GaN(0001), with OH on three in four of the top Ga atoms and H₂O on the rest", "note": "The slab is undoped, so the field of the crystal's spontaneous polarisation isn't screened by carriers.", "slab's_band_edges_from_the_vacuum_eV": {"r²SCAN+rVV10": {"highest_filled": -6.6, "lowest_empty": -3.56}, "HSE06-D3(BJ)": {"highest_filled": -7.2, "lowest_empty": -3.44}}}}, "precursor_on_the_clean_surfaces": {"Ru(0001)": {"cell": "1.01 nm², 64 atoms before the gas, 3×3 k-points and 510 eV", "doubts": ["Some of these results are doubtful; see the notes after them."], "whole_molecule": {"held_by": "3 bonds between its Ru and the face's Ru and 5 bonds between its C and the face's Ru", "shortest_distances_Å": {"its Ru to the face's Ru": 2.56, "its C to the face's Ru": 2.14}, "its_most_stretched_bond": "Ru–C, by 114%", "bader_charge_of_the_bound_molecule_e": -0.38, "binding_energy_eV": {"r²SCAN+rVV10": -3.15, "rev-vdW-DF2": -2.7, "optB88-vdW": -2.62, "spread": "0.53 eV (17%)"}, "vibrations": "calculated", "desorption": {"log10_prefactor_per_second_at_250_C": 18.1, "log10_rate_constant_per_second": {"r²SCAN+rVV10": [-20.3, -13.0, -8.0], "rev-vdW-DF2": [-15.0, -8.6, -4.3], "optB88-vdW": [-14.0, -7.9, -3.7], "spread": [6.3, 5.1, 4.3]}}}, "fastest_reaction_by_r²SCAN+rVV10_at_250_C": {"equation": "Ru(EtCp)₂ → C₁₄H₁₇Ru* + H*, by C–H scission", "doubts": ["Its top is the highest structure on the lowest way through all that DFT's search calculated, and may be no true saddle.", "Some of these results are doubtful; see the notes after them."], "sort": "scission of one of its C–H bonds", "lengths_at_its_top_Å": {"C–H, parting": 1.44}, "bader_charge_of_the_gas's_atoms_at_its_end_e": -0.59, "barrier_eV": {"r²SCAN+rVV10": 0.21, "rev-vdW-DF2": 0.18, "optB88-vdW": 0.22, "spread": "0.04 eV (19%)"}, "reaction_energy_eV": {"r²SCAN+rVV10": -3.94, "rev-vdW-DF2": -3.44, "optB88-vdW": -3.31, "spread": "0.63 eV (16%)"}, "vibrations": "calculated", "log10_prefactor_per_second_at_250_C": 13.0, "notes_on_the_results": {"doubts": ["An approximate top stands in for its transition state, so its rate is rough.", "On its path the molecule comes near its periodic image, so the values include that contact."]}}, "log10_rate_of_the_fastest_reaction_per_site_per_second": {"r²SCAN+rVV10": [4.2, 4.1, 4.1], "rev-vdW-DF2": [4.2, 4.1, 4.1], "optB88-vdW": [4.2, 4.1, 4.1], "spread": [0.0, 0.0, 0.0]}, "other_reactions": [{"equation": "Ru(EtCp)₂ → Ru(EtCp)* + EtCp*", "no_result": "DFT followed it, but its top, its product or its rate was unsound, so its values are left out. As calculated it wasn't clearly faster than those that are given, though it might be."}], "notes_on_the_results": {"doubts": ["The bound molecule comes within 2.3 Å of its periodic image, so its energy includes that contact.", "The bound molecule has a bond far longer than in the gas (Ru–C, by 114%), so it's only loosely called whole. Its binding, and the barriers that count from it, are those of a molecule that has already opened or partly come apart."]}}, "GaN": {"cell": "1.05 nm², 132 atoms before the gas, 2×2 k-points and 540 eV", "whole_molecule": {"held_by": "no bond or hydrogen bond, going by distances", "shortest_distances_Å": {"its H to the face's H": 2.07}, "bader_charge_of_the_bound_molecule_e": 0.02, "binding_energy_eV": {"r²SCAN+rVV10": -0.84, "rev-vdW-DF2": -0.68, "optB88-vdW": -1.0, "HSE06-D3(BJ)": -0.85, "ωB97M-V": -0.88, "spread": "0.32 eV (38%)"}, "vibrations": "calculated", "desorption": {"log10_prefactor_per_second_at_250_C": 17.6, "log10_rate_constant_per_second": {"r²SCAN+rVV10": [9.0, 10.6, 11.7], "rev-vdW-DF2": [10.9, 12.2, 13.0], "optB88-vdW": [7.1, 9.1, 10.5], "HSE06-D3(BJ)": [8.9, 10.5, 11.7], "ωB97M-V": [8.5, 10.3, 11.4], "spread": [3.8, 3.1, 2.5]}}}, "fastest_reaction_by_r²SCAN+rVV10_at_250_C": {"equation": "O–H* + Ru(EtCp)₂ → O–Ru(EtCp)* + EtCpH", "doubts": ["Some of these results are doubtful; see the notes after them."], "sort": "exchange of its EtCp with the face's O–H", "lengths_at_its_top_Å": {"O–H, parting": 2.64, "H–C, forming": 1.09, "Ru–O, forming": 2.41}, "barrier_eV": {"r²SCAN+rVV10": 2.4, "rev-vdW-DF2": 2.41, "optB88-vdW": 2.27, "HSE06-D3(BJ)": 2.63, "spread": "0.36 eV (15%)"}, "reaction_energy_with_the_by_product_in_the_gas_eV": {"r²SCAN+rVV10": 0.72, "rev-vdW-DF2": 0.89, "optB88-vdW": 0.58, "HSE06-D3(BJ)": 0.77, "spread": "0.31 eV (43%)"}, "desorption_barrier_of_the_by_product_eV": "The products lie under 0.1 eV higher apart than where the path ended, which may be a strained state.", "vibrations": "calculated", "log10_prefactor_per_second_at_250_C": 12.3, "notes_on_the_results": {"doubts": ["Another proposed path, which might be lower, came to nothing in DFT."]}}, "log10_rate_of_the_fastest_reaction_per_site_per_second": {"r²SCAN+rVV10": [-21.4, -17.6, -14.9], "rev-vdW-DF2": [-23.4, -19.2, -16.4], "optB88-vdW": [-17.9, -14.8, -12.6], "HSE06-D3(BJ)": [-24.0, -19.7, -16.7], "spread": [6.1, 4.9, 4.1]}}}, "co_reactant_on_the_clean_surface": {"Ru(0001)": {"cell": "1.01 nm², 64 atoms before the gas, 3×3 k-points and 510 eV", "doubts": ["Some of these results are doubtful; see the notes after them."], "whole_molecule": {"held_by": "2 bonds between its H and the face's Ru", "shortest_distances_Å": {"its H to the face's Ru": 1.7}, "its_most_stretched_bond": "H–H, by 28%", "bader_charge_of_the_bound_molecule_e": -0.07, "binding_energy_eV": {"r²SCAN+rVV10": -0.68, "rev-vdW-DF2": -0.51, "optB88-vdW": -0.43, "spread": "0.25 eV (37%)"}, "vibrations": "calculated", "desorption": {"log10_prefactor_per_second_at_250_C": 14.7, "log10_rate_constant_per_second": {"r²SCAN+rVV10": [7.1, 8.5, 9.5], "rev-vdW-DF2": [9.1, 10.2, 10.9], "optB88-vdW": [10.1, 11.0, 11.6], "spread": [3.0, 2.5, 2.1]}}}, "fastest_reaction_by_r²SCAN+rVV10_at_250_C": {"equation": "H₂ → H* + H*", "doubts": ["Some of these results are doubtful; see the notes after them."], "sort": "scission of its H–H bond", "lengths_at_its_top_Å": {"H–H, parting": 1.17}, "bader_charge_of_the_gas's_atoms_at_its_end_e": -0.56, "barrier_eV": {"r²SCAN+rVV10": 0.02, "rev-vdW-DF2": 0.03, "optB88-vdW": 0.04, "spread": "0.02 eV"}, "top_eV": {"r²SCAN+rVV10": -0.66, "rev-vdW-DF2": -0.48, "optB88-vdW": -0.38, "spread": "0.28 eV (42%)"}, "reaction_energy_eV": {"r²SCAN+rVV10": -1.38, "rev-vdW-DF2": -1.17, "optB88-vdW": -1.04, "spread": "0.34 eV (25%)"}, "vibrations": "calculated", "notes_on_the_results": {"doubts": ["By r²SCAN+rVV10 at 250 °C its H could return within a second, so its rate holds only if that H is carried off."]}}, "log10_rate_of_the_fastest_reaction_per_site_per_second": {"r²SCAN+rVV10": [6.3, 6.2, 6.2], "rev-vdW-DF2": [6.3, 6.2, 6.2], "optB88-vdW": [6.3, 6.2, 6.2], "spread": [0.0, 0.0, 0.0]}, "notes_on_the_results": {"doubts": ["The bound molecule has a bond far longer than in the gas (H–H, by 28%), so it's only loosely called whole."]}}}, "comparison": {"about": "These are calculated steps on ideal slabs, and no forecast of whether or where a film grows, even where the methods agree. A rule that we built on such steps called 22 of 50 published cases of selective deposition rightly (44%), where always saying “no selectivity” gets 25. What follows comes from the same states as the rates above. The precursor's uptake is how often an empty site gains it for at least a second. Where the bound molecule stays that long, every collision is assumed to count, less any that a calculated saddle before that state turns back. Otherwise it's the collisions times the chance of its likeliest reaction that leaves its central atom there. It has a range where a product can fall back or carry that atom off, or where the whole molecule, if it ignored its neighbours, would fill most sites but leaves within a second, as the further step that uses that state up takes a second or no time. Where r²SCAN+rVV10 has a by-product leave within that second, its calculated exit is the further step, and gives no range.", "log10_of_the_precursor's_uptake_on_Ru(0001)_over_that_on_GaN": {"r²SCAN+rVV10": [25.5, 21.7, 19.0], "rev-vdW-DF2": [27.6, 23.4, 20.5], "optB88-vdW": [22.1, 18.9, 16.7], "spread": [5.5, 4.5, 3.8]}, "at_250_C": "By r²SCAN+rVV10, on Ru(0001) the precursor binds by 3.2 eV and stays, and is assumed to be taken up at every collision, which is an upper limit, as any barrier on its way in is left out. On Ru(0001) its bound state already has a bond far longer than in the gas, and so is partly reacted. On GaN the precursor is taken up by reacting (O–H* + Ru(EtCp)₂ → O–Ru(EtCp)* + EtCpH), at under 10^-10 s⁻¹. On GaN that reaction may have an easier way than the one that is given, so the rate may be too low. Its calculated uptake is at least tenfold faster on Ru(0001) by all 3 methods."}}